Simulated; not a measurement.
{"formula": "C4H16N10O6Se", "space_group": "P-1", "property": "refractive index and optical absorption", "method": {"name": "r²SCAN+rVV10 by independent particles, moved to HSE06's gap, without excitons, local fields, phonons or spin–orbit coupling", "program": "dft", "known_error": "In our tests on three crystals of molecules or rare-gas atoms the refractive index was 6 to 9% too high, partly because their relaxed cells are denser than the measured ones."}, "notes": ["Local fields, which are strong in a molecule or a molecular ion, would lower the index most along its bonds, and can halve the birefringence, though they hardly changed a carbonate's.", "The onsets rest on HSE06's gap, which is too narrow in such crystals, and leave out excitons, which lower a real edge and so take back much of that error, or reverse it. In our two tests, that gap lay 0.3 and 0.4 eV above the measured edge of absorption.", "The remaining notes are on the crystal's structure and ground state.", "In a crystal of molecules, the gap in r²SCAN+rVV10 was typically 35 to 45% narrower than by G₀W₀ in our tests."], "values": {"refractive_index_at_long_wavelengths": 1.65, "electronic_permittivity": 2.72, "refractive_index_at_589_nm": 1.67, "refractive_index_at_589_nm_by_polarisation": {"at 4° from b": 1.52, "at 33° from a": 1.72, "at 45° from c": 1.76}, "birefringence_at_long_wavelengths": 0.217, "birefringence_at_589_nm": 0.232, "abbe_number": 44, "onset_of_direct_absorption_at_1_per_μm_eV": 5.35, "onset_above_band_gap_eV": 0.94, "onset_of_direct_absorption_at_10_per_μm_eV": 5.92, "direct_absorption_at_589_nm_per_μm": 0, "efficiency_of_an_ideal_solar_cell_0.5_μm_thick_by_direct_absorption_percent": 0.0}, "structure": {"cell": {"a": 6.076, "b": 6.201, "c": 17.89, "alpha": 95.85, "beta": 99.81, "gamma": 96.73}, "sites": [["C", "2i", 0.0746, 0.2757, 0.0652], ["C", "2i", 0.2248, 0.7766, 0.026], ["C", "2i", 0.2759, 0.226, 0.4832], ["C", "2i", 0.4302, 0.7136, 0.4229], ["H", "2i", 0.0231, 0.7718, 0.1122], ["H", "2i", 0.0637, 0.7799, 0.5293], ["H", "2i", 0.0484, 0.1896, 0.3854], ["H", "2i", 0.0641, 0.0253, 0.2575], ["H", "2i", 0.1158, 0.2905, 0.1816], ["H", "2i", 0.1447, 0.6379, 0.3424], ["H", "2i", 0.2497, 0.7073, 0.9079], ["H", "2i", 0.2745, 0.1923, 0.2919], ["H", "2i", 0.2398, 0.2941, 0.6006], ["H", "2i", 0.315, 0.7039, 0.6908], ["H", "2i", 0.3644, 0.337, 0.1457], ["H", "2i", 0.4037, 0.9558, 0.7191], ["H", "2i", 0.3901, 0.7007, 0.3066], ["H", "2i", 0.465, 0.8102, 0.1213], ["H", "2i", 0.4351, 0.2163, 0.9651], ["H", "2i", 0.491, 0.1971, 0.4007], ["O", "2i", 0.0182, 0.2335, 0.7957], ["O", "2i", 0.1099, 0.1742, 0.2842], ["O", "2i", 0.1694, 0.4251, 0.6827], ["O", "2i", 0.3295, 0.597, 0.8276], ["O", "2i", 0.4202, 0.829, 0.6839], ["O", "2i", 0.4447, 0.2131, 0.7739], ["N", "2i", 0.0387, 0.7709, 0.0556], ["N", "2i", 0.0671, 0.1924, 0.4435], ["N", "2i", 0.1548, 0.262, 0.0012], ["N", "2i", 0.1574, 0.7498, 0.9492], ["N", "2i", 0.1928, 0.3102, 0.1362], ["N", "2i", 0.3162, 0.6627, 0.3512], ["N", "2i", 0.3446, 0.735, 0.4855], ["N", "2i", 0.3373, 0.2588, 0.5604], ["N", "2i", 0.4363, 0.8117, 0.0634], ["N", "2i", 0.4664, 0.2303, 0.4561], ["Se", "2i", 0.2396, 0.3668, 0.7711]], "relaxed_in": "r²SCAN+rVV10", "starting_structure": "a measured one from the Crystallography Open Database"}, "ground_state": {"method": "r²SCAN+rVV10", "program": "dft", "energy_above_hull_meV_per_atom": 175, "magnetic_order": "none"}, "notes_on_the_results": {"notes": ["Every transition is moved up by 1.12 eV, which makes the least direct gap 4.54 eV, as in HSE06. The band gap in HSE06 is 4.41 eV, and without phonons nothing is absorbed between the two.", "The transition across r²SCAN+rVV10's least direct gap, at Γ, is forbidden or nearly so: its Kane energy 2|p|²/m is under 0.01 eV. The first transition at that point whose mean Kane energy is 1 eV or more lies 2.03 eV higher.", "Direct absorption that is under 1 per μm, but can still matter in a thick piece, begins at the least direct gap of 4.54 eV.", "Some polarisation reaches 1 per μm at 5.17 eV, and each has done so by 5.62 eV. But they don't all reach it at once until 5.92 eV.", "Up to 12 eV, the mean ε₂, smoothed by 0.1 eV, has 5 peaks, of which the lowest in energy and the most prominent are 2.3 at 6.1 eV, 2.1 at 6.7 eV, 2.3 at 8.0 eV and 2.4 at 10.0 eV."]}, "run_times": {"this_property": ["HSE06 single point with band energies (74 atoms, 9 k-points, bands at 7 k-points): 20 s on 16 vCPUs (AMD EPYC).", "r²SCAN+rVV10 single point with independent-particle optics (74 atoms, 32 k-points, 16-point k-mesh for the optics, 301 bands, k·p interpolation between the k-points): 96 s on 16 vCPUs (Intel Xeon).", "r²SCAN+rVV10 single point with independent-particle optics (74 atoms, 32 k-points, 1 k-point for the optics, 100 empty bands): 53 s on 16 vCPUs (Intel Xeon).", "Together these used 45 vCPU-minutes."]}}